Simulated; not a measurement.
{"formula": "Pd2Pt3In2", "space_group": "C2/m", "property": "optical response and colour of a metal", "method": {"name": "r²SCAN", "program": "dft", "known_error": "In our tests on 21 metals, its reflectance near 633 nm missed the measured one by 4 percentage points in the median, but by 19 to 28 in copper, TiN and AuAl₂, and in an earlier test by 38 in VN."}, "notes": ["The spectrum is that of independent particles, without local fields or spin–orbit coupling. The free electrons' damping isn't calculated, but taken as 0.1 eV. The transitions between bands are smeared by 0.1 eV, and their lifetimes, which would smooth peaks and dips, are left out.", "A reflectance is a flat surface's at normal incidence, and the colour is that of its mirror reflection in daylight. They and ε are means over polarisations. The film is free-standing and has that mean ε, and the sunlight is AM1.5G. The sphere is far smaller than the wavelength, and a value for a range is a mean over photon energy.", "The lowest plasmon is taken as the first energy at which ε₁ rises through zero with an ε₂ under 2, or under 5 if that zero is sharp."], "values": {"unscreened_plasma_energy_of_free_electrons_eV": 5.31, "least_unscreened_plasma_energy_over_polarisations_eV": 4.51, "polarisation_of_plasmon_and_onset": "in the direction in which the crystal conducts best", "lowest_plasmon_eV": null, "interband_onset_eV": null, "reflectance_percent": {"450 nm": 53, "550 nm": 57, "633 nm": 60, "650 nm": 61}, "permittivity_at_633_nm": {"ε1": -6.6, "ε2": 17}, "interband_ε2": {"0.5 eV": 69, "0.75 eV": 37, "1 eV": 29, "1.25 eV": 25, "1.5 eV": 22, "2 eV": 16, "3 eV": 9.9, "5 eV": 6.4}, "plasmonic_quality_−ε1/ε2_at_633_nm": 0.39, "colour_CIELAB": {"L*": 80, "a*": 1, "b*": 4, "C*": 4}, "sunlight_absorbed_by_an_opaque_piece_percent": 36, "daylight_through_a_10_nm_film_percent": 28, "width_of_hyperbolic_range_eV": 0.0, "absorption_of_a_small_sphere_in_water_um2_per_um3": {"400 to 700 nm": 20, "700 to 1350 nm": 5.1}, "mean_interband_ε2_from_800_to_2500_nm": 33}, "structure": {"cell": {"a": 8.788, "b": 4.037, "c": 6.572, "beta": 99.62}, "sites": [["Pd", "4i", 0.1396, 0, 0.4235], ["Pt", "2a", 0, 0, 0], ["Pt", "4i", 0.2825, 0, 0.8523], ["In", "4i", 0.4242, 0, 0.2742]], "relaxed_in": "r²SCAN", "starting_structure": "a calculated one from the Alexandria database"}, "ground_state": {"method": "r²SCAN", "program": "dft", "energy_above_hull_meV_per_atom": 74, "magnetic_order": "none"}, "notes_on_the_results": {"notes": ["The free electrons' plasma energy is 5.31 eV (6.0 along a, 5.4 along b and 4.5 perpendicular to the ab plane). The plasmon is given for light polarised in the direction in which the crystal conducts best. That polarisation's ε₁ first rises through zero at 4.69 eV, but with an ε₂ of 6.2 that is too damped to count as a plasmon. That polarisation has no plasmon up to 24 eV.", "For light polarised in the direction in which the crystal conducts best, the ε₂ of the transitions between bands is already over 1 at 0.3 eV, the lowest energy that is looked at, so no onset is given.", "At 633 nm, depending on the polarisation, the reflectance runs from 58 to 62%, a contrast of 4 points.", "The absorption of a small sphere of it in water has no strong, clear peak between 0.5 and 5 eV, but rises to 58 μm² per μm³ by 5 eV. The sphere's plasmon needs ε₁ near −3.5 and a small ε₂.", "From 3.68 eV to 4.69 eV, ε₁ is negative for one polarisation and positive for another, and that is the widest of several such stretches. But to count as hyperbolic it has to be larger in size than ε₂ in both, and no such range is 0.05 eV wide. Within that stretch it comes nearest at 3.97 eV, where ε is −0.84 + 6.9i along a and 0.88 + 7.1i perpendicular to the ab plane."]}, "run_times": {"this_property": ["r²SCAN single point with independent-particle optics (7 atoms, 576 k-points, 120 bands, k·p interpolation between the k-points): 2.8 min on 4 vCPUs (AMD EPYC)."]}}